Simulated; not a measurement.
{"formula": "Ag5SbS4", "space_group": "Cmc2_1", "property": "Mössbauer parameters", "of": {"nucleus": "121Sb"}, "method": {"name": "r²SCAN", "program": "dft", "known_error": "In our tests its isomer shifts missed 16 measured ones by 0.5 mm/s on average, and its quadrupole couplings missed 83 measured ones of various elements, three of them Sb's, by 10% in the median."}, "notes": ["The parameters are for atoms at rest. Velocities are for the γ ray of 37.13 keV. The coupling is eQVzz, for the ground level's tabulated quadrupole moment Q of −543 mb (Stone, IAEA, INDC(NDS)-0833, 2021).", "The isomer shift is against InSb, from the density at the nucleus by a straight line that is fitted to the measured shifts of 16 sites. In our tests that line put InSb itself at +0.47 mm/s, and not at zero. How well it ranks similar crystals hasn't been tested.", "Spin–orbit coupling is left out, which can move the gradients at and beside Sb. In our tests it moved some heavy elements' by next to nothing, and Bi's in Bi₂Se₃ by over half.", "The remaining notes are on the crystal's structure and ground state.", "r²SCAN puts Cu's and Ag's filled d levels too high, so such a compound's gap is typically 0.6 to 1.1 eV too narrow, and can close."], "structure": {"cell": {"a": 7.79, "b": 12.387, "c": 8.811}, "sites": [["Ag", "4a", 0, 0.1426, 0], ["Ag", "8b", 0.1927, 0.0592, 0.3485], ["Ag", "8b", 0.1845, 0.3776, 0.161], ["Sb", "4a", 0, 0.3267, 0.5645], ["S", "4a", 0, 0.0254, 0.6522], ["S", "4a", 0, 0.4843, 0.9713], ["S", "8b", 0.2318, 0.2659, 0.3974]], "relaxed_in": "r²SCAN", "starting_structure": "a measured one from the Crystallography Open Database"}, "values": {"sites": {"Sb": {"isomer_shift_mm_per_s": -3.64, "quadrupole_coupling_mm_per_s": 11.24, "Vzz_1e21_V_per_m2": -25.6, "asymmetry": 0.11, "Vzz_axis": "at 56° to its shortest bond (to S)"}}}, "ground_state": {"method": "r²SCAN", "program": "dft", "energy_above_hull_meV_per_atom": 8, "magnetic_order": "none"}, "notes_on_the_results": {"notes": ["By Löwdin's projections, Sb's valence shell holds 1.78 s and 2.53 p electrons, of which the p orbital along the axis of Vzz holds 1.03 electrons, and the two across it 0.75 each on average. These counts move charge from anions to cations, so they compare only between sites with like neighbours, and to about 0.03 electron. In our tests such counts followed large changes of a gradient, but not always those of about 10%. In a few test crystals an s electron was worth about −19 mm/s of shift, and a p electron +1."]}, "run_times": {"this_property": ["r²SCAN single point with electric field gradients (20 atoms, 96 k-points): 42 s on 4 vCPUs (AMD EPYC).", "r²SCAN single point (20 atoms, 96 k-points): 65 s on 4 vCPUs (AMD EPYC).", "Together these used 7.1 vCPU-minutes."]}}